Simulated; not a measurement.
{"step": "dmap* → CH3N(CH3)CH2C(CH3)O* + H*", "covered_by": "O*, 6 in the cell, or 6.4 a nm²", "abbreviations": {"dmap": "1-dimethylamino-2-propoxide, C5H12NO"}, "face": "NiAl(110)", "about": "Part of a network of reactions for the thermal atomic layer deposition of NiAl on itself. The slab was cut from the crystal at rev-vdW-DF2's lattice (a = 2.881 Å), and is 6.2 Å thick, with its lowest 50% of atoms held and Al and Ni outermost. In rev-vdW-DF2 it had the lowest surface energy of 8 endings of 5 low-index faces that aren't polar, each in its smallest cell, at chemical potentials midway between those of the film's equilibria with its two neighbouring solids. In rev-vdW-DF2's tests of this slab with Cl, CO and an adatom, a finer k-mesh than the energies' moved an energy of adsorption by up to 0.02 eV (1.2%), a wider cell (where the site was the same) by 0.01 eV (1.1%), and more held layers by 0.04 eV (2.9%), where the percentages are of those energies' mean size.", "method": "Plane-wave PAW DFT in our DFT code. rev-vdW-DF2 made the structures and vibrations, from starts that learned potentials proposed, and r²SCAN+rVV10, optB88-vdW and RPBE are single points on those structures. optB88-vdW is close kin to rev-vdW-DF2, so their agreement shows little. RPBE has no dispersion, so it binds large fragments too weakly, to the slab and to each other. A star marks what is adsorbed. Energies are electronic, with no zero-point energy unless they say so. PET-MAD ran with D3 dispersion. The slab is Al32Ni32, with its lowest 32 atoms held, in a cell of 0.94 nm² by 25 Å, with a dipole correction. Its k-mesh is 2×2 shifted for structures and 3×3 for energies, which are extrapolated from a Gaussian smearing of 0.2 eV. Each energy had a search for lower electronic states. rev-vdW-DF2's also tested for a magnet, and the other methods have spin only where it found one. In a bond or a structure the slab's atoms are marked (s) and the layer's (l), and z is from the slab's highest atom under the layer alone. Atoms count as bonded within 1.22 times the sum of their covalent radii plus 0.1 Å, and hollows of different stacking aren't told apart. Wavenumbers are with the slab held still, so by the reduced mass the stretch of a bond to one of its atoms is too low, by up to about half where that atom is much the lighter. The layer is held still too, so the stretch of a heavy atom's bond to one of its light atoms can be several times too low. The layer's copies are spectators, and whatever the equation names is added to them. Every structure has that same count, which stay whole on the slab but are arranged anew, and its energy is taken against the layer alone, as its own search arranged it, which needn't be the lowest way. What is added can squeeze the spectators into the rest of a small cell, which can cost more than on a wide face at this coverage. Only a metal atom that is added, bare or in a complex, may bond to spectators, and not if one of its ligands is their like. Any other bond to one counts as another species, and so as another step. Whether such a layer would form, or last at a process's temperature, isn't tested here. Each reactant and product is at its lowest found, in a cell of its own with the whole layer.", "the_layer_alone_in_rev-vdW-DF2": {"copies_by_their_bonds": {"O to 2 Al and 1 Ni": 6}}, "search": "The learned potential PET-MAD began 18 scans and 40 guesses with the bonds half made, tried tops in 64 further arrangements of the spectators, and refined the lowest. DFT tried 3 of its lowest paths, and a lower one may exist. Moves between sites, of the spectators too, are taken to be faster than the step.", "known_errors": ["Against 15 barriers of small molecules on Ru, Rh, Ir and NiAl, derived from measurements (three are those of functionals that match molecular beams, one of them RPBE), the mean absolute error was 0.41 eV (46% of the mean size) in rev-vdW-DF2, 0.50 (55%) in r²SCAN+rVV10, 0.35 (39%) in optB88-vdW and 0.16 (18%) in RPBE. On average rev-vdW-DF2 put the 7 from the gas 0.56 eV (77%) too low, the 5 splittings on the surface 0.29 eV (31%) too low and the 3 recombinations 0.28 eV (22%) too high. In rev-vdW-DF2, 29 differences between them of over 0.2 eV (0.87 on average) were 58% off, and 86% had the right sign. So rev-vdW-DF2 missed our pass mark (0.2 eV and 25%, with differences under 50% off and 85% right in sign). RPBE met it. Trends between faces are barely tested. No measured case had a halogen, a precursor or a large ligand, or was on Mo or a silicide.", "That check is of clean faces. Among spectators only two values were checked, water's binding among O on Ru and CO's barrier to burning among O on Rh (with 0.44 of a layer, against the measured 0.5), and the mean absolute error was 0.18 eV (20% of the mean size) in rev-vdW-DF2, 0.33 (37%) in r²SCAN+rVV10, 0.18 (21%) in optB88-vdW and 0.27 (30%) in RPBE. These are too few for a pass.", "A lower arrangement may exist. A fragment that is no step's reactant has seldom had such a start.", "Of 161 random states and tops on covered faces, a search twice as long from another seed found one lower by over 0.1 eV for 29 (18%), by 1.12 eV at most, and only a higher one for 25. It found one for 1 of the 2 that had none.", "In 14 random cases with no spin in the narrower cells, VASP's r²SCAN+rVV10 gave the saddles' heights over their two ends within 0.008 eV of this program's on average (1.0% of their mean size), and 0.04 eV at worst."], "outcome": "The top is a saddle that was converged on DFT's forces, with a negative curvature along its mode. DFT relaxations from its two sides gave the structures before and after it. Those could stop at 0.05 eV/Å, so either may be a shelf and no true minimum.", "top_above_the_reactants_eV": {"covered": {"rev-vdW-DF2": 1.47, "r²SCAN+rVV10": 1.6, "optB88-vdW": 1.44, "RPBE": 1.26, "range": "0.34 eV, 24% of their mean size (0.16 eV without RPBE)"}, "clean": {"rev-vdW-DF2": 1.2, "r²SCAN+rVV10": 1.2, "optB88-vdW": 1.3, "RPBE": 1.3}}, "top_above_the_products_eV": {"covered": {"rev-vdW-DF2": 0.68, "r²SCAN+rVV10": 0.83, "optB88-vdW": 0.65, "RPBE": 0.27, "range": "0.56 eV, 92% of their mean size (0.18 eV without RPBE)"}, "clean": {"rev-vdW-DF2": 0.65, "r²SCAN+rVV10": 0.71, "optB88-vdW": 0.65, "RPBE": 0.47}}, "reaction_energy_eV": {"covered": {"rev-vdW-DF2": 0.79, "r²SCAN+rVV10": 0.77, "optB88-vdW": 0.8, "RPBE": 0.99, "range": "0.22 eV, 26% of their mean size (0.03 eV without RPBE)", "signs": "agree"}, "clean": {"rev-vdW-DF2": 0.56, "r²SCAN+rVV10": 0.49, "optB88-vdW": 0.65, "RPBE": 0.83}}, "rise_of_the_top_from_the_clean_face_eV": {"rev-vdW-DF2": -0.4, "r²SCAN+rVV10": -0.34, "optB88-vdW": -0.55, "RPBE": -0.51, "range": "0.21 eV, 47% of their mean size (0.21 eV without RPBE)", "signs": "agree"}, "rates": {"about": "By transition-state theory, at kT/h over the highest in free energy of the top and the two sides, with no tunnelling, diffusion or count of equivalent paths. Where two fragments meet, a constant is per site, and is to be multiplied by both coverages. The adsorbate's atoms vibrate harmonically on a rigid slab, with imaginary modes and those under 50 cm⁻¹ raised to that, which understates the entropy of what is loosely bound. They leave out the layer's own vibrations and the entropy of its arrangements.", "°C": [200, 300, 400], "forward": {"rev-vdW-DF2_zero_point_change_to_the_top_eV": -0.21, "rev-vdW-DF2_prefactor_over_the_top_at_300_°C_per_s": "7.6e+13", "log10_rate_constant_per_s": {"rev-vdW-DF2": [0.4, 2.8, 4.6], "r²SCAN+rVV10": [-1.0, 1.7, 3.6], "optB88-vdW": [0.7, 3.1, 4.8], "RPBE": [2.6, 4.7, 6.2], "range": [3.6, 3.0, 2.6], "range_without_RPBE": [1.7, 1.4, 1.2]}}, "backward": {"rev-vdW-DF2_zero_point_change_to_the_top_eV": -0.03, "rev-vdW-DF2_prefactor_over_the_top_at_300_°C_per_s": "1.6e+14", "log10_rate_constant_per_s": {"rev-vdW-DF2": [7.1, 8.4, 9.3], "r²SCAN+rVV10": [5.5, 7.1, 8.2], "optB88-vdW": [7.5, 8.7, 9.6], "RPBE": [11.5, 12.1, 12.4], "range": [6.0, 5.0, 4.2], "range_without_RPBE": [2.0, 1.6, 1.4]}}}, "in_rev-vdW-DF2": {"apart": {"dmap*": "O to 2 Al and 1 Ni; N to 1 Al", "CH3N(CH3)CH2C(CH3)O*": "C to 1 Ni; O to 2 Al; N to 1 Al", "H*": "H to 1 Al and 2 Ni"}, "along_the_path": {"before": {"eV_against_the_top_on_the_structures_mesh": -0.85, "parting_C5–H6_Å": 1.12, "bonded": "O to 1 Al; N to 1 Al"}, "top": {"eV_against_the_top_on_the_structures_mesh": 0.0, "parting_C5–H6_Å": 2.21, "bonded": "H to 1 Ni; O to 1 Al; N to 1 Al"}, "after": {"eV_against_the_top_on_the_structures_mesh": -0.01, "parting_C5–H6_Å": 2.54, "bonded": "H to 1 Ni; O to 1 Al; N to 1 Al"}}, "at_the_top": {"bonds_to_the_slab_Å": {"H6–Ni(s)": [1.55], "O7–Al(s)": [1.87], "N11–Al(s)": [2.23]}, "own_bonds_Å": {"C1–C5": 1.5, "C5–O7": 1.27, "C5–C8": 1.51, "C8–N11": 1.49, "N11–C12": 1.49, "N11–C16": 1.49}, "bader_charge_e": -0.64, "bader_charges_e": {"C1": 0.01, "C5": 0.8, "O7": -1.28, "C8": 0.28, "N11": -1.07, "C12": 0.26, "C16": 0.26}, "work_function_eV": {"the_layer_alone": 5.46, "with_it": 3.54}, "wavenumbers_cm-1": "103i 51 55 88 113 119 183 211 233 280 304 313 348 370 398 447 474 513 520 581 771 844 880 971 976 996 1012 1083 1122 1148 1208 1216 1255 1333 1345 1392 1400 1408 1418 1424 1433 1439 1455 1459 1468 1592 2833 2900 2910 2932 2979 2984 2997 3001 3040 3062 3063", "to_the_nearest_spectators_Å": ["H13–O(l) 2.11", "H17–O(l) 2.22", "O7–O(l) 2.68"], "structure_Å": "C1 0.00 0.00 3.55; H2 0.61 -0.75 4.07; H3 -0.66 -0.51 2.83; H4 -0.66 0.50 4.28; C5 0.81 1.05 2.87; H6 0.95 0.02 0.92; O7 0.22 2.10 2.47; C8 2.32 1.16 3.01; H9 2.53 1.11 4.10; H10 2.60 2.17 2.66; N11 3.20 0.19 2.31; C12 4.59 0.52 2.73; H13 5.30 -0.15 2.23; H14 4.67 0.40 3.83; H15 4.82 1.56 2.46; C16 2.92 -1.21 2.73; H17 3.66 -1.87 2.27; H18 2.98 -1.29 3.83; H19 1.91 -1.52 2.41; Ni(s) 0.64 0.42 -0.54; Al(s) -0.05 2.59 0.69; Al(s) 2.98 0.46 0.11; O(l) 6.66 -0.38 0.63; O(l) 4.94 -2.72 0.67; O(l) -1.72 1.99 0.63"}}, "doubts": ["Some of these results are doubtful; see the notes after them."], "notes_on_the_results": {"doubts": ["CH3N(CH3)CH2C(CH3)O*, with the layer, moves an atom of the slab by about 0.87 Å, so it doesn't simply lie on the face as that was cut.", "The top, with the layer, moves an atom of the slab by about 1.13 Å, so it doesn't simply lie on the face as that was cut."]}, "run_times": ["a search for a fragment's layers with the learned potential PET-MAD (80 atoms): 1,300 s on 16 vCPUs (AMD EPYC).", "anneals by molecular dynamics, and relaxations with a learned potential, and not DFT (70 atoms): 71 s on one shared H100.", "relaxations with a learned potential, and not DFT (70 atoms): 1 s on one shared H100.", "rev-vdW-DF2 relaxation of a slab in our DFT code, 5 runs (70 atoms): 24 to 64 s each on 16 vCPUs (AMD EPYC).", "rev-vdW-DF2 single point on a slab in our DFT code, with a search for lower electronic states, 4 runs (70 to 89 atoms): 46 to 318 s each on 16 vCPUs (AMD EPYC, Intel Xeon).", "a search for a fragment's poses with the learned potential PET-MAD (83 atoms): 692 s on 16 vCPUs (AMD EPYC).", "a search for a step's saddles with the learned potential PET-MAD, 2 runs (83 to 89 atoms): 939 to 1,222 s each on 16 vCPUs (AMD EPYC, Intel Xeon).", "a search for a fragment's poses among spectators with the learned potential PET-MAD (89 atoms): 297 s on 16 vCPUs (Intel Xeon).", "rev-vdW-DF2 search for a saddle and its ends in our DFT code, with the learned potential PET-MAD choosing the steps (89 atoms): 3,774 s on 16 vCPUs (Intel Xeon).", "r²SCAN+rVV10 single point on a slab in our DFT code, with a search for lower electronic states, 2 runs (70 to 89 atoms): 155 to 232 s each on 16 vCPUs (Intel Xeon).", "optB88-vdW single point on a slab in our DFT code, with a search for lower electronic states, 2 runs (70 to 89 atoms): 39 to 64 s each on 16 vCPUs (AMD EPYC, Intel Xeon).", "RPBE single point on a slab in our DFT code, with a search for lower electronic states, 2 runs (70 to 89 atoms): 44 to 73 s each on 16 vCPUs (Intel Xeon).", "rev-vdW-DF2 force constants of an adsorbate by finite differences in our DFT code, 4 runs (89 atoms): 294 to 483 s each on 16 vCPUs (AMD EPYC, Intel Xeon)."]}